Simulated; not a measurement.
{"formula": "BaSiO3", "space_group": "R-3m", "property": "point defect", "of": {"defect": "Pr on Ba's site", "site": ["Ba", "6c", 0, 0, 0.2135]}, "method": {"name": "r²SCAN supercell at one k-point, searched from several starting structures in PBEsol, relaxed in VASP, given its energies by single points in our DFT code, corrected for its size, and set against HSE06's band edges, with the 4f electrons of Pr held in the core, as many as Pr³⁺ has", "program": "VASP 6.6.1 for the supercells' structures, with our DFT code for their energies, our DFT code for the band edges and the permittivity, and pydefect 0.10.1 for the correction", "known_error": "This sort of defect wasn't checked systematically, but donors' levels deeper than 0.1 eV were 0.4 eV from measured ones on average, and anion vacancies' 0.6 eV; any level at which the 4f shell of Pr gains or loses an electron is missing, and so is any charge that needs one; formation energies were 0.5 eV off for Schottky and Frenkel pairs, nearly all in halides, and a like calculation of neutral oxygen vacancies was 0.8 eV off. All those tests but the oxygen vacancies' had VASP's energies for the supercells, and not our DFT code's. The cells weren't relaxed again in our DFT code, which would usually change the energies only slightly."}, "notes": ["Charges from +1 to −1 were calculated, in a supercell of 90 atoms whose images lie 10.8 Å apart. There, at one mean-value k-point, away from Γ, VASP relaxed eleven defect structures with PBEsol, and then, with r²SCAN, the best at each charge that the defect held. A relaxation stops, often at its first step in the second functional, once it is predicted to gain under 4 meV more in the first or 8 meV in the second, and that gain is counted. One that runs out of steps may have up to 50 meV left. The size correction (after Kumagai and Oba) uses a static permittivity of 17 to 27 by axis. Of two sites it is on the one that is lowest at a charge of +1, by 0.12 eV in PBEsol. Its other charges were started only there, and on another site its levels may differ.", "The 4f electrons of Pr are held in the core, so any band edge, level or trapping that they would bring is left out.", "This Pr has its usual valence at a charge of +1, so at −1 the last electrons may be trapped on the host's atoms beside it. Only the nearest neighbours are listed, so longer bonds may be left out. HSE06 often makes so wide a gap too narrow, by a few tenths of an eV or, in the widest, by over 2 eV, so levels may lie further from one edge or both than is given, and one just inside the true gap may be missed. The edges' error also passes into the formation energies of charged states, and of those with a shallow or localised carrier.", "The remaining notes are on the crystal's structure and ground state.", "A real form can lie above another if it is made at high pressure or temperature. DFT can also misrank two forms, as r²SCAN puts rutile above anatase, and hcp Co above bcc.", "The gap in r²SCAN is typically 20 to 30% too narrow, by our tests."], "caution": "Some of these results are doubtful; see the notes after them.", "structure": {"cell": {"a": 5.552, "c": 19.967}, "sites": [["Ba", "3a", 0, 0, 0], ["Ba", "6c", 0, 0, 0.2135], ["Si", "3b", 0, 0, 0.5], ["Si", "6c", 0, 0, 0.3806], ["O", "9e", 0.5, 0, 0], ["O", "18h", 0.1413, 0.8587, 0.5583]], "relaxed_in": "r²SCAN", "starting_structure": "a calculated one from the Materials Project"}, "values": {"host_band_gap_eV": 5.31, "stable_charges": [1], "further_charges_may_be_stable": true, "transition_levels": [], "formation_energy_with_fermi_level_at_valence_band_top_eV": {"+1": -3.1}, "formation_energy_with_fermi_level_in_mid_gap_eV": -0.44, "growth_for_these_energies": {"favours_the_defect": "most", "chemical_potentials_from_elements_at_0_K_eV": {"Pr": -2.62, "Ba": -2.04}, "in_equilibrium_with": ["the phases into which the crystal would decompose, in its place", "elemental Si", "solid Ba₂SiO₄ from the Materials Project", "solid Ba₂Si₃O₈ from the Materials Project", "solid Ba₂Pr₂Si₄O₁₃ (structure by analogy)"]}}, "ground_state": {"method": "r²SCAN", "program": "our DFT code", "energy_above_hull_meV_per_atom": 256, "magnetic_order": "none"}, "notes_on_the_results": {"notes": ["Aligned by the mean electrostatic potential, HSE06's valence-band top lies 0.88 eV below r²SCAN's, and its conduction-band bottom 0.17 eV above r²SCAN's, whose gap is 4.26 eV with the supercell's settings. Unless it is said below, a deep level stays put while those edges move, so its depth changes by that edge's shift.", "The formation energies and levels are from single points in our DFT code with r²SCAN, at the same k-point, on the structures that VASP relaxed: the perfect cell's and the defect's at charges of +1, 0 and −1. The elements' energies are our DFT code's too, as the chemical potentials are. The structures, the spins, the orbitals that decide which states count and the relaxation that follows a capture are VASP's. So are r²SCAN's own gap and band edges above. Our DFT code holds the 4f electrons of Pr in the core too, with an f projector that was set by agreement with VASP.", "At a charge of +1, it has 12 O at 2.67 to 2.80 Å and 4 Si at 3.26 to 3.30 Å, where Ba had 12 O at 2.80 to 2.88 Å and 4 Si at 3.34 Å. At a charge of −1, it has 10 O at 2.30 to 2.74 Å and 4 Si at 3.24 to 3.45 Å, where Ba had 12 O at 2.80 to 2.88 Å and 4 Si at 3.34 Å (of which 2 O are now 3.27 Å away), and one O atom has moved 0.9 Å towards the defect's site.", "The competing phases have Pr only as trivalent, so a real phase with another valence could raise the defect's least cost. These energies put the crystal 236 meV per atom above its competing phases of other formulas, so it is taken as level with them, which narrows the chemical potentials' range or fixes them.", "The following capture's numbers are only for information, and aren't settled, since the energy of one of its two charges isn't. At a charge of −1 the defect can capture a hole from the valence-band top, which frees 3.93 eV. The atoms then move, by 3.5 amu^½ Å in mass-weighted distance, and give 1.50 eV to phonons, so the emission peaks at 2.43 eV. Of that relaxation, 0.40 eV is the correction for the cell's size, mostly for the ions' polarisation beyond it. The motion and its forces are only those within the cell. By the forces that set off that motion, the phonons' mean energy is 68 meV, and so the Huang–Rhys factor is 22. That makes the band 0.75 eV wide at half its height in the cold, and 0.81 eV at 300 K. The two states' parabolas cross 0.98 eV up, which is the classical barrier to capture without light. Any error in HSE06's gap passes into these energies. This capture is at the level (0/−1), 3.93 eV above the valence-band top and 1.38 eV below the conduction-band bottom. That isn't among the levels above, since the state at a charge of 0 misses being stable by 0.30 eV where it comes nearest. In that state, with one unpaired electron and 45% of the atoms' spin on one Si, it has 12 O at 2.40 to 3.03 Å and 4 Si at 3.27 to 3.33 Å, where Ba had 12 O at 2.80 to 2.88 Å and 4 Si at 3.34 Å.", "At a charge of −1, but for the move of the conduction-band bottom to HSE06's, electrons are bound hardly more deeply than in the perfect crystal, if at all, and may lie on the host. So that charge isn't counted. Whether a charge more negative than +1 is stable isn't known, since that turns on an energy that this method can't give.", "These numbers aren't settled, and are only for information. With the Fermi level at the valence-band top, the formation energy came out at 1.43 eV at a charge of 0 and 5.36 eV at −1. Counted from the valence-band top, the runs put the level (+1/−1) at 4.23 eV.", "O₂ is taken as no richer than at 1000 K and 1 bar, and all else is at 0 K. With the Fermi level less than 3.10 eV above the valence-band top its energy is below zero, so it would form until it had pushed the Fermi level back. No growth is in equilibrium with so unstable a crystal. Its own atoms' chemical potentials are on average 0.24 eV higher than those that are used, and one element's may be many times that, which would shift the formation energies, but not the levels.", "The remaining notes are on the crystal's structure and ground state.", "The crystal lies 256 meV per atom above another structure of this formula, one from the Materials Project in space group C2/c."]}, "run_times": {"this_property": ["Our DFT code, r²SCAN single point (15 atoms, 4×4×4 k-mesh): 9 s on 4 vCPUs (AMD EPYC).", "Our DFT code, HSE06 single point with band energies (15 atoms, 36 k-points, bands at 1 k-point): 25 s on 16 vCPUs (AMD EPYC).", "Our DFT code, r²SCAN single point with band energies (15 atoms, 128 k-points, bands at 4 k-points): 8 s on 4 vCPUs (AMD EPYC).", "Our DFT code, r²SCAN DFPT Γ-point phonons, permittivity and Born charges with their ground state (15 atoms, 4×4×4 k-mesh, further k-points of its own for the field's response): 27 s on 16 vCPUs (AMD EPYC).", "pydefect, finite-size charge corrections, 11 runs: 2 to 4 s each on 4 vCPUs, summing to 30 s.", "Our DFT code, r²SCAN single point, 3 runs (90 atoms, 1 k-point): from 10 s (charged cell) to 20 s (spin-polarised) on 16 vCPUs (Intel Xeon), summing to 41 s.", "Our DFT code, r²SCAN single point (90 atoms, 1 k-point): 30 s on 4 vCPUs (Intel Xeon).", "Its runs, timed or not, include those on the perfect crystal, and any on an element, but not those behind its hull of competing phases."]}}